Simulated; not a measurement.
{"formula": "ZnCN2", "space_group": "I-42d", "property": "pair of antisites", "of": {"defect": "C and N on each other's sites", "charge": 0}, "method": {"name": "r²SCAN supercell, relaxed in a fixed cell", "program": "dft", "known_error": "It wasn't checked against measurement; in seven tests a larger cell changed it by up to 0.34 eV, and may change it by more where the two atoms aren't neighbours or leave their sites."}, "notes": ["Two nearby atoms of unlike elements, from among C and N, were exchanged in a supercell of 64 atoms that repeats every 10.3 Å, and all atoms were relaxed in the fixed cell.", "Only the neutral defect was calculated, though in a crystal with a gap a charged one may cost less.", "The remaining notes are on the crystal's structure and ground state.", "The gap in r²SCAN is typically 20 to 30% too narrow, by our tests."], "caution": "Some of these results are doubtful; see the notes after them.", "values": {"energy_to_exchange_two_nearby_atoms_eV": 2.44}, "structure": {"cell": {"a": 8.785, "c": 5.412}, "sites": [["Zn", "8d", 0.0464, 0.25, 0.125], ["C", "8d", 0.5686, 0.25, 0.125], ["N", "16e", 0.0724, 0.6913, 0.4201]], "relaxed_in": "r²SCAN", "starting_structure": "a measured one from the Crystallography Open Database"}, "ground_state": {"method": "r²SCAN", "program": "dft", "energy_above_hull_meV_per_atom": 0, "magnetic_order": "none"}, "notes_on_the_results": {"notes": ["The pair is C–N (1.22 Å), whose exchange takes 2.44 eV.", "The mean distance to the atoms that were nearest to each site goes from 1.22 to 1.21 Å with N on C's site and from 1.22 to 1.21 Å with C on N's site.", "The crystal's gap in r²SCAN is 3.86 eV, and the swap leaves no level deep in it, and no free electrons or holes.", "A learned potential (PET-OMat) gave DFT its first guess, and found no other low minimum by pushing the atoms around this pair, leaving aside any in which it goes back. The relaxation kept any symmetry that the pair has, which may be all that stops its atoms from going back.", "The remaining notes are on the crystal's structure and ground state.", "Learned potentials relaxed some other structures of this formula and put them higher, and DFT didn't calculate them, so one may still be lower."]}, "run_times": {"this_property": ["The learned potential PET-OMat, relaxations of a supercell with an antisite pair (64 atoms, 1 defect position): 55 s on 16 vCPUs (AMD EPYC).", "r²SCAN relaxation in a fixed cell, 2 runs (64 atoms, 2×2×2 k-mesh): 76 s (5 steps) and 77 s (4 steps) on 16 vCPUs.", "r²SCAN single point, 3 runs (64 atoms): from 51 s (3×3×3 k-mesh) to 65 s (2×2×2 k-mesh, spin-polarised) on 16 vCPUs, summing to 3.0 min.", "r²SCAN single point, 2 runs (16 atoms): 10 s (108 k-points) and 11 s (32 k-points) on 4 vCPUs (AMD EPYC).", "Together these used 1.7 vCPU-hours.", "Its runs, timed or not, include those on the perfect crystal."]}}